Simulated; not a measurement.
{"formula": "C9H18AgClN6S3", "space_group": "R3c", "property": "electric field gradients and quadrupole couplings", "method": {"name": "r²SCAN+rVV10", "program": "dft", "known_error": "In our tests on 74 crystals, 83 quadrupole couplings of various elements lay typically 10% from the measured ones, and within 25% four times in five, though small ones can be far off."}, "notes": ["The gradients are for atoms at rest. Vzz is the tensor's principal value of largest size. A coupling is the size of eQVzz/h, for the isotope's tabulated quadrupole moment Q (Stone, IAEA, INDC(NDS)-0833, 2021). A site's number counts its element's sites in the structure's order.", "Our tests had no ²H, and no ¹⁴N in a molecule. Where water or a CH₃, NH₃ or NH₄ group turns, a measured coupling is an average, and can be far smaller.", "The remaining notes are on the crystal's structure and ground state.", "r²SCAN+rVV10 puts Cu's and Ag's filled d levels too high, so such a compound's gap is typically 0.6 to 1.1 eV too narrow, and can close."], "structure": {"cell": {"a": 14.624, "c": 12.107}, "sites": [["Ag", "6a", 0, 0, 0.002], ["C", "18b", 0.0077, 0.4182, 0.4602], ["C", "18b", 0.0685, 0.5238, 0.6151], ["C", "18b", 0.1115, 0.4085, 0.8848], ["N", "18b", 0.0658, 0.2343, 0.8547], ["N", "18b", 0.1576, 0.3682, 0.965], ["H", "18b", 0.0031, 0.3086, 0.7549], ["H", "18b", 0.0326, 0.2905, 0.254], ["H", "18b", 0.046, 0.1634, 0.8187], ["H", "18b", 0.1377, 0.3488, 0.7294], ["H", "18b", 0.1689, 0.4878, 0.8575], ["H", "18b", 0.1842, 0.4028, 0.0395], ["S", "18b", 0.0399, 0.1879, 0.533], ["Cl", "6a", 0, 0, 0.2678]], "relaxed_in": "r²SCAN+rVV10", "starting_structure": "a measured one from the Crystallography Open Database"}, "values": {"sites": {"Ag": {"Vzz_1e21_V_per_m2": 8.06, "asymmetry": 0.0}, "C1": {"Vzz_1e21_V_per_m2": 3.11, "asymmetry": 0.29}, "C2": {"Vzz_1e21_V_per_m2": 2.9, "asymmetry": 0.34}, "C3": {"Vzz_1e21_V_per_m2": 3.31, "asymmetry": 0.4}, "N1": {"Vzz_1e21_V_per_m2": -7.86, "asymmetry": 0.37, "isotope": "14N", "quadrupole_coupling_size_MHz": 3.89, "highest_NQR_line_MHz": 3.27}, "N2": {"Vzz_1e21_V_per_m2": -8.52, "asymmetry": 0.21, "isotope": "14N", "quadrupole_coupling_size_MHz": 4.21, "highest_NQR_line_MHz": 3.38}, "H1": {"Vzz_1e21_V_per_m2": 2.78, "asymmetry": 0.05, "isotope": "2H", "quadrupole_coupling_size_MHz": 0.192, "highest_NQR_line_MHz": 0.146}, "H2": {"Vzz_1e21_V_per_m2": 2.64, "asymmetry": 0.06, "isotope": "2H", "quadrupole_coupling_size_MHz": 0.183, "highest_NQR_line_MHz": 0.14}, "H3": {"Vzz_1e21_V_per_m2": 3.06, "asymmetry": 0.17, "isotope": "2H", "quadrupole_coupling_size_MHz": 0.211, "highest_NQR_line_MHz": 0.167}, "H4": {"Vzz_1e21_V_per_m2": 2.66, "asymmetry": 0.06, "isotope": "2H", "quadrupole_coupling_size_MHz": 0.184, "highest_NQR_line_MHz": 0.141}, "H5": {"Vzz_1e21_V_per_m2": 2.64, "asymmetry": 0.02, "isotope": "2H", "quadrupole_coupling_size_MHz": 0.183, "highest_NQR_line_MHz": 0.138}, "H6": {"Vzz_1e21_V_per_m2": 3.56, "asymmetry": 0.16, "isotope": "2H", "quadrupole_coupling_size_MHz": 0.246, "highest_NQR_line_MHz": 0.195}, "S": {"Vzz_1e21_V_per_m2": 20.9, "asymmetry": 0.35, "isotope": "33S", "quadrupole_coupling_size_MHz": 35.1, "highest_NQR_line_MHz": 17.9}, "Cl": {"Vzz_1e21_V_per_m2": 2.02, "asymmetry": 0.0, "Vzz_axis": "along c", "isotope": "35Cl", "quadrupole_coupling_size_MHz": 3.99, "highest_NQR_line_MHz": 2.0}}}, "ground_state": {"method": "r²SCAN+rVV10", "program": "dft", "energy_above_hull_meV_per_atom": 130, "magnetic_order": "none"}, "notes_on_the_results": {"notes": ["By Löwdin's projections, Cl's p orbital along the axis of Vzz holds 1.89 electrons, and the two across it 1.89 each on average. These counts move charge from anions to cations, so they compare only between sites with like neighbours, and to about 0.03 electron. In our tests an imbalance of under 0.2 electron followed the gradient poorly."]}, "run_times": {"this_property": ["r²SCAN+rVV10 single point with electric field gradients (76 atoms, 4×4×4 k-mesh): 18 s on 16 vCPUs (Intel Xeon).", "r²SCAN+rVV10 single point (76 atoms, 4×4×4 k-mesh): 59 s on 16 vCPUs (Intel Xeon).", "Together these used 21 vCPU-minutes."]}}